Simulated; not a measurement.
{"formula": "Nb5Ge3", "space_group": "I4/mcm", "property": "dilute substitutional solute", "of": {"solute": "Sb"}, "method": {"name": "r²SCAN supercell, relaxed in a fixed cell and corrected for its strain", "program": "dft", "known_error": "In pure non-magnetic metals, plain r²SCAN missed 22 measured heats of solution by 0.13 eV on average and up to 0.5, 32 changes of volume by 0.6 Å³ and up to 3.8, with transition metals' the worst, and 18 bindings with a vacancy by 0.07 eV and up to 0.2, and all three heats at saturation were 0.3 to 0.7 eV too high; no compound was checked."}, "notes": ["One atom of Sb took the place of one of Ge or Nb in a supercell of 48 atoms that repeats every 10.2 Å, and the atoms were relaxed in the fixed cell. Each of four unlike sites was calculated.", "An element's sites are numbered in the order in which the structure lists them."], "caution": "The crystal's structure or ground state is in some doubt; see the notes after the results.", "structure": {"cell": {"a": 10.188, "c": 5.138}, "sites": [["Nb", "4b", 0, 0.5, 0.25], ["Nb", "16k", 0.0758, 0.2222, 0], ["Ge", "4a", 0, 0, 0.25], ["Ge", "8h", 0.1654, 0.6654, 0]], "relaxed_in": "r²SCAN", "starting_structure": "a calculated one from the Materials Project"}, "values": {"replaces": "Ge", "site": ["Ge", "8h", 0.1654, 0.6654, 0], "heat_of_solution_from_its_element_eV": -0.3, "chemical_potential_of_the_replaced_atom_for_that_heat_from_its_element_eV": -1.01, "heat_of_solution_at_saturation_eV": 0.24, "change_of_volume_Å3_per_solute_atom": 6.5}, "ground_state": {"method": "r²SCAN", "program": "dft", "energy_above_hull_meV_per_atom": 13, "magnetic_order": "none"}, "notes_on_the_results": {"notes": ["Its heat of solution on Ge2 is −0.30 eV, counted from rhombohedral Sb (space group R-3m), so dissolving it gives off heat. That is for the growth of the host that favours the solute most, with a chemical potential, counted from the element at 0 K, of −1.01 eV for Ge, in equilibrium with solid Nb₂Ge from Alexandria. The heat would be 0.63 eV on Ge1, 1.93 eV on Nb2 and 2.12 eV on Nb1, in the growth that favours each. So those differences needn't be site preferences. The Sb prefers the site of Ge2 to that of Nb2 by 2.72 eV where the host is grown poorest in Ge, and the site of Ge2 to that of Nb2 by 1.42 eV where it is poorest in Nb. At saturation the heat on Ge2 is 0.24 eV, with chemical potentials, counted from the elements at 0 K, of −0.38 eV for Sb and −0.85 eV for Ge, in equilibrium with solid Nb₃Sb from the Materials Project and solid Nb₅Sb₄ from the Materials Project. The higher the heat at saturation, the less dissolves.", "With the Sb on Ge2, relaxing moves the nearest atoms: 10 Nb by 0.06 Å outwards on average. The Sb ends 0.02 Å off the site, and as nearest neighbours has 10 Nb at 2.75 to 3.00 Å. By the cell's stress and the host's bulk modulus, each atom of Sb would swell the crystal by 6.5 Å³, or 39% of a mean atom's volume. For the fixed cell's strain, 0.02 eV has been taken off its energy there. This state has no moments, and no run started with one on the solute.", "On Ge1 the Sb would change the volume by +7.8 Å³, and has 2 Ge at 2.64 Å and 8 Nb at 2.79 Å. On Nb2 it would change the volume by +8.2 Å³, and has 6 Ge at 2.67 to 3.09 Å and 5 Nb at 2.81 to 2.89 Å. On Nb1 it would change the volume by +5.9 Å³, and has 2 Nb at 2.57 Å and 4 Ge at 2.83 Å.", "No site between the atoms was calculated. Each cell was relaxed again after the Sb had been pushed 0.3 Å off its place, so that no symmetry could hold it. That gained no more than 0.02 eV. A lower form may still have been missed. Zero-point motion and the entropy of vibrations are left out.", "The remaining notes are on the crystal's structure and ground state.", "The crystal lies 13 meV per atom above another structure of this formula, one from Alexandria in space group I4/mcm too but with its atoms arranged differently."]}, "run_times": {"this_property": ["Choice of a supercell: 3 s on 16 vCPUs (AMD EPYC).", "r²SCAN single point, 13 runs: from 39 s (48 atoms, 3×3×3 k-mesh, spin-polarised) to 3.7 min (48 atoms, 200 k-points) on 16 vCPUs (AMD EPYC), summing to 17 min.", "r²SCAN relaxation in a fixed cell, 13 runs (48 atoms, 3×3×3 k-mesh): from 21 s (4 steps) to 73 s (6 steps) on 16 vCPUs (AMD EPYC), summing to 9.2 min.", "Together these used 7.0 vCPU-hours.", "Its runs, timed or not, include those on the perfect crystal, but not any shared ones behind its elements' energies and its competing phases."]}}